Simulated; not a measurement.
{"formula": "BaFe4O7", "space_group": "P6_3/m", "property": "magnetocrystalline anisotropy and orbital moments", "method": {"name": "r²SCAN with spin–orbit coupling, in the projected form, by second variation, without the spins' canting", "program": "dft", "known_error": "On insulators with first-row d³ or high-spin d⁵ ions in our tests, it missed the measured anisotropy by up to 0.35 meV per magnetic atom. On eight of those in the DFT code, second variation missed by up to 0.13 meV, which was half of that crystal's measured value, and gave the wrong sign for one with a tiny anisotropy. r²SCAN has no unique form for spins that can tilt. On 60 random magnets with small cells, in the DFT code but with older PAW data and coarser k-meshes, the spin–orbit part in its multicollinear form, which we trust less, differed from the projected form's by a median of 21%, and had the other sign for 6."}, "notes": ["The anisotropy is for 0 K, and includes the dipolar energy. We haven't tested the orbital moments against measurements.", "The remaining notes are on the crystal's structure and ground state.", "In our tests on oxides, the gap in r²SCAN with a U missed measured ones by 0.5 eV on average, and was about as often too wide as too narrow.", "r²SCAN+U can choose the wrong magnetic order, or give one to a crystal that really has none."], "caution": "Some of these results are doubtful; see the notes after them.", "structure": {"cell": {"a": 5.163, "c": 13.835}, "sites": [["Ba", "2c", "1/3", "2/3", 0.25], ["Fe", "4e", 0, 0, 0.1156], ["Fe", "4f", "1/3", "2/3", 0.5083], ["O", "2a", 0, 0, 0.25], ["O", "12i", 0.0093, 0.3556, 0.0818]], "relaxed_in": "r²SCAN+U (U = 2.5 eV on Fe)", "starting_structure": "a measured one from the Crystallography Open Database"}, "values": {"anisotropy_constant_MJ_per_m3": 0.17, "anisotropy_energy_meV_per_magnetic_atom": 0.042, "easy_axis": "c", "direction_is_clear_of_the_known_error": false, "orbital_moments_μB": {"spins along c": {"Fe1": 0.017, "Fe2": 0.016}, "spins along a": {"Fe1": 0.017, "Fe2": 0.016}}}, "ground_state": {"method": "r²SCAN+U", "program": "dft", "energy_above_hull_meV_per_atom": 0, "magnetic_order": "antiferromagnetic"}, "notes_on_the_results": {"notes": ["In the calculated order, spins are parallel out to 3.20 Å, and opposed in all of the Fe1–Fe2 pairs at 3.33 Å and in all at 3.44 Å. An element's sites are numbered as they come in the structure. The real crystal's pattern can be another.", "Spin–orbit coupling is added to the collinear state by second variation. In r²SCAN the spin moments within atomic spheres are Fe1 ±3.50, Fe2 ±3.83, O2 ±0.03 μB. This calculation leaves out the U, so its moments and gap differ from the ground state's. Without spin–orbit coupling, and on a rough k-mesh, the gap is about 1.5 eV.", "The easy axis comes out as c. Spins at right angles to it, along a, cost 0.042 meV per magnetic atom more, so K = 0.168 MJ/m³. K is less than semilocal functionals usually miss by in an insulator, so which direction is easier isn't settled.", "In meV per magnetic atom, the energy along a less that along c is made of +0.048 from spin–orbit coupling in second variation and −0.006 from the dipolar fields between the atoms (without a sample's shape). Half the change in each element's spin–orbit energy is Ba +0.004, Fe +0.042, O +0.002. That splits what two elements cause together equally between them, and would add up to the first part if second order were exact.", "Orbital moments are means over a site's atoms, projected on orthogonalised (Löwdin) atomic orbitals, in second variation, and positive where parallel to the atom's spin.", "The dipolar part is summed over the spin density of the run without spin–orbit coupling. It leaves out each atom's field on itself, taking an atom to be all the points that lie nearest to it. With touching spheres as the atoms, it would be −0.002 meV per magnetic atom, in place of −0.006.", "In its projected form, r²SCAN sees the spin density only along the direction that is being tested, so a tilt of the spins away from that direction has no exchange field. Symmetry lets the spins cant when they lie along some of these directions. The projected form leaves out the energy of that canting, which can exceed the whole anisotropy, and reverse its sign. Second variation in the multicollinear form, which includes canting but can also give an ion a false anisotropy, above all one of spin ½, would make the whole energy along a less that along c +0.072 meV per magnetic atom, in place of +0.042.", "The finest k-mesh has 400 points, with a smearing of 0.05 eV. The directions are compared by their free energies at that smearing. The PAW data and the cutoff, of 594 eV, are the defaults of the DFT code."]}, "run_times": {"this_property": ["r²SCAN single point (24 atoms, 50 k-points, spin-polarised): 33 s on 4 vCPUs (Intel Xeon).", "NumPy and SciPy, dipolar sum over the spin density: 33 s on 4 vCPUs (Intel Xeon).", "r²SCAN single point with force-theorem magnetic anisotropy, continued from the converged state, 3 runs (24 atoms, 50 k-points, spin-polarised): from 1.9 min to 7.0 min (400-point k-mesh for the non-self-consistent bands) on 4 vCPUs (Intel Xeon), summing to 15 min.", "Together these used 63 vCPU-minutes."]}}